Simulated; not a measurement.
{"material": "Ni₂In₃ on 6H-SiC(000-1)", "family": "contacts to silicon carbide", "design": {"semiconductor": "6H-SiC", "face": "(000-1)", "contact": "Ni2In3"}, "name": "Ni₂In₃ on 6H-SiC(000-1)", "semiconductor": "6H-SiC", "semiconductor_face": "(000-1)", "contact": "Ni2In3", "contact_structure": "relaxed from COD 1538148", "contact_space_group": "P-3m1", "spin": "none, so any magnetic order is left out", "terminating_element": null, "segregated_element": null, "method": "Periodic cells of alternating semiconductor and contact, each with two interfaces and its own orientation of the contact, which takes the strain. The learned potential PET-MAD chose each cell's endings and arrangement. Our DFT code then relaxed all but the semiconductor's middle in r²SCAN (PAW, 480 eV). A barrier joins r²SCAN's Fermi level to the bulk's HSE06 band edges through the electrostatic potential in that middle, with spin–orbit coupling in the valence edge. It is the named face's, and the interface energy is the mean of that face's and the opposite one's. The interface energy is against the bulk semiconductor and the strained contact, whose strain energy is the learned potential's, at the chemical potentials given, and against the pure element for any added atoms. A relaxation has settled once its forces are under 0.12 eV/Å and the next step promises under 0.03 eV, or once they are under 0.35 eV/Å and two steps have gained under 0.03 eV.", "check_against_measurements": {"summary": "This method failed its comparison with measurements on such contacts. Against 8 published barriers of cleanly laid or reacted contacts on bare 6H-SiC, it was 0.39 eV off (root mean square), and 0.18 eV too high on average. Seven more, on oxygen-covered 3C-SiC, were 0.71 eV too low. Over all 15, the difference between two contacts was 0.51 eV off, which is worse than the 0.41 eV of predicting none, and had the right sign in only 12 of 23 pairs that differ by 0.2 eV or more. Most compounds, and interface energies, are unchecked. The calculated gaps are 0.11 to 0.14 eV under the measured ones in Hara's thesis (Kyoto University). So these values are this method's, and aren't known to be a real contact's.", "properties": {}}, "notes": ["on this polar face the barrier is rough, as the potential's slope in the semiconductor's middle is followed in a straight line to the face", "every interface is clean and at 0 K; the search lets the outer 3 to 4 Å of each crystal mix, which for a reactive metal can take up most or all of the contact, as that may be only 11 Å thick", "the search is short and can miss the lowest arrangement, and the barriers have no image lowering or band bending", "the k-mesh is shifted to leave out the zone's centre, so states at a band's very edge aren't sampled; a negative barrier means that the Fermi level lies in the band, and its size is rough", "VASP supplied the band edges' small steps from the k-mesh to the true extrema, and the spin–orbit shift", "the search could add or remove outer atoms, so the element that meets the contact needn't be the one that usually ends this face"], "electron_barrier_eV": 1.16, "hole_barrier_eV": 1.75, "hse06_band_gap_eV": 2.91, "interface_energy_J_per_m2": 1.64, "values_are": "means over the cells", "cells_without_a_result": 0, "barrier_standard_error_eV": 0.16, "barrier_standard_error_is": "from the 0.27 eV by which such a contact's cells usually scatter", "chemical_potentials_against_the_elements_eV": {"Si": -0.36, "C": -0.36, "Ni": -0.28, "In": -0.19}, "cells": [{"contact_face": "(10-10)", "contact_strains_percent": [5.2, 0.9], "area_angstrom2": 49.2, "formula": "C48In21Ni17Si54", "electron_barrier_eV": 1.06, "hole_barrier_eV": 1.85, "interface_energy_J_per_m2": 1.65, "rough_electron_barrier_at_the_opposite_face_eV": 1.0, "k_mesh": [6, 4, 1], "largest_force_eV_per_angstrom": 0.101, "relaxation_settled": true, "thickest_mixed_layer_angstrom": 0.0, "contact_atoms": 38, "contact_atoms_over_3.6_angstrom_from_the_semiconductors": 23, "structure_from_the_learned_potential": {"lattice_angstrom": [[4.615, 2.664, 0.0], [-4.615, 7.993, 0.0], [0.765, -0.506, 36.099]], "species": ["In", "In", "In", "In", "Ni", "Ni", "In", "Ni", "Si", "Si", "Si", "Si", "Si", "Si", "C", "C", "C", "C", "C", "C", "Si", "Si", "Si", "Si", "Si", "Si", "C", "C", "C", "C", "C", "C", "Si", "Si", "Si", "Si", "Si", "Si", "C", "C", "C", "C", "C", "C", "Si", "Si", "Si", "Si", "Si", "Si", "C", "C", "C", "C", "C", "C", "Si", "Si", "Si", "Si", "Si", "Si", "C", "C", "C", "C", "C", "C", "Si", "Si", "Si", "Si", "Si", "Si", "C", "C", "C", "C", "C", "C", "Si", "Si", "Si", "Si", "Si", "Si", "C", "C", "C", "C", "C", "C", "Si", "Si", "Si", "Si", "Si", "Si", "C", "C", "C", "C", "C", "C", "Si", "Si", "Si", "Si", "Si", "Si", "Ni", "Ni", "Ni", "Ni", "Ni", "In", "In", "In", "Ni", "In", "In", "In", "Ni", "Ni", "In", "In", "In", "In", "Ni", "Ni", "In", "In", "Ni", "Ni", "In", "In", "In", "In", "Ni", "Ni"], "cartesian_positions_angstrom": [[-0.178, 10.556, -14.12], [-1.938, 4.212, -14.076], [-0.294, 7.35, -13.074], [1.601, 4.068, -13.07], [-2.878, 6.508, -12.86], [-0.419, 2.246, -12.861], [-2.664, 9.119, -12.635], [1.701, 6.315, -11.791], [-3.076, 7.051, -10.526], [-0.049, 1.808, -10.526], [0.004, 7.112, -10.341], [1.544, 4.443, -10.338], [-1.557, 9.76, -10.323], [-1.5, 4.464, -10.317], [-3.124, 8.857, -9.809], [0.0, 8.888, -9.774], [3.08, 3.552, -9.774], [-1.532, 6.232, -9.758], [0.014, 3.555, -9.757], [1.549, 6.226, -9.707], [-3.093, 8.874, -7.904], [0.001, 8.887, -7.871], [3.081, 3.553, -7.87], [-1.538, 6.226, -7.862], [0.007, 3.551, -7.861], [1.545, 6.222, -7.832], [-1.545, 8.002, -7.263], [1.541, 2.657, -7.263], [-0.003, 10.657, -7.254], [0.0, 5.331, -7.245], [-1.532, 2.663, -7.244], [-3.076, 5.337, -7.245], [-3.076, 5.334, -5.344], [-1.54, 7.998, -5.356], [-1.535, 2.662, -5.344], [0.001, 5.33, -5.344], [0.002, 0.002, -5.352], [1.541, 2.661, -5.356], [-0.002, 8.883, -4.724], [1.539, 0.888, -4.723], [1.54, 6.218, -4.721], [-1.537, 6.221, -4.723], [3.077, 3.55, -4.724], [0.003, 3.552, -4.723], [0.0, 8.882, -2.831], [1.538, 0.888, -2.831], [1.538, 6.217, -2.831], [-1.538, 6.217, -2.831], [3.077, 3.553, -2.831], [0.0, 3.553, -2.831], [-1.538, 9.77, -2.204], [0.0, 1.776, -2.204], [0.0, 7.105, -2.204], [-3.077, 7.105, -2.204], [1.538, 4.441, -2.204], [-1.538, 4.441, -2.204], [-1.538, 9.77, -0.317], [0.0, 1.776, -0.317], [0.0, 7.105, -0.317], [-3.077, 7.105, -0.317], [1.538, 4.441, -0.317], [-1.538, 4.441, -0.317], [-3.077, 5.329, 0.307], [-1.538, 7.993, 0.307], [-1.538, 2.664, 0.307], [0.0, 5.329, 0.307], [0.0, 0.0, 0.307], [1.538, 2.664, 0.307], [-3.077, 5.329, 2.2], [-1.538, 7.993, 2.2], [-1.538, 2.664, 2.2], [0.0, 5.329, 2.2], [0.0, 0.0, 2.2], [1.538, 2.664, 2.2], [-1.538, 9.77, 2.831], [0.0, 1.776, 2.831], [0.0, 7.105, 2.831], [-3.077, 7.105, 2.831], [1.538, 4.441, 2.831], [-1.538, 4.441, 2.831], [-1.538, 9.772, 4.716], [0.004, 1.774, 4.708], [0.0, 7.097, 4.724], [-3.078, 7.108, 4.717], [1.544, 4.437, 4.718], [-1.546, 4.439, 4.715], [-0.002, 8.879, 5.344], [1.54, 0.891, 5.353], [1.541, 6.207, 5.372], [-1.548, 6.215, 5.358], [3.091, 3.555, 5.354], [-0.006, 3.55, 5.319], [-0.006, 3.547, 7.185], [-0.01, 8.879, 7.221], [1.541, 0.909, 7.243], [-1.56, 6.208, 7.247], [3.104, 3.56, 7.247], [1.54, 6.185, 7.271], [1.55, 2.703, 7.811], [-0.033, 5.304, 7.837], [1.505, 7.972, 7.862], [-1.551, 7.997, 7.865], [-4.588, 7.98, 7.877], [-1.507, 2.657, 7.915], [1.404, 3.055, 9.654], [-0.032, 5.014, 9.704], [1.27, 7.991, 9.718], [-1.532, 8.041, 9.75], [-4.434, 7.872, 9.775], [-1.215, 2.694, 9.843], [1.491, 1.288, 10.931], [-0.077, 6.814, 10.998], [3.17, 3.436, 11.014], [-1.771, 4.575, 11.066], [-2.803, 6.862, 11.185], [1.594, 5.176, 12.216], [-0.866, 9.177, 12.3], [0.825, 2.378, 13.114], [1.175, 7.714, 13.201], [-1.136, 6.245, 13.282], [-3.798, 7.486, 14.434], [-1.58, 3.512, 14.554], [-2.06, 5.87, 15.707], [0.267, 1.852, 15.607], [0.268, 7.221, 15.755], [2.573, 3.21, 15.731], [-2.221, 8.419, 16.913], [0.097, 4.464, 16.994], [0.1, 9.802, 16.968], [2.437, 5.769, 17.044], [-0.393, 1.493, 18.183], [-2.722, 5.478, 18.202], [-3.194, 7.876, 19.4], [-0.868, 3.874, 19.438], [-0.855, 9.233, 19.426], [1.487, 5.236, 19.582], [1.273, 2.387, 20.577], [-1.092, 6.49, 20.57], [3.619, 3.806, 20.741], [1.311, 7.808, 20.739]]}, "structure_relaxed_in_r2scan": {"lattice_angstrom": [[4.615, 2.664, 0.0], [-4.615, 7.993, 0.0], [0.772, -0.496, 36.066]], "species": ["In", "In", "In", "In", "Ni", "Ni", "In", "Ni", "Si", "Si", "Si", "Si", "Si", "Si", "C", "C", "C", "C", "C", "C", "Si", "Si", "Si", "Si", "Si", "Si", "C", "C", "C", "C", "C", "C", "Si", "Si", "Si", "Si", "Si", "Si", "C", "C", "C", "C", "C", "C", "Si", "Si", "Si", "Si", "Si", "Si", "C", "C", "C", "C", "C", "C", "Si", "Si", "Si", "Si", "Si", "Si", "C", "C", "C", "C", "C", "C", "Si", "Si", "Si", "Si", "Si", "Si", "C", "C", "C", "C", "C", "C", "Si", "Si", "Si", "Si", "Si", "Si", "C", "C", "C", "C", "C", "C", "Si", "Si", "Si", "Si", "Si", "Si", "C", "C", "C", "C", "C", "C", "Si", "Si", "Si", "Si", "Si", "Si", "Ni", "Ni", "Ni", "Ni", "Ni", "In", "In", "In", "Ni", "In", "In", "In", "Ni", "Ni", "In", "In", "In", "In", "Ni", "Ni", "In", "In", "Ni", "Ni", "In", "In", "In", "In", "Ni", "Ni"], "cartesian_positions_angstrom": [[-0.186, 10.554, -14.083], [-1.903, 4.236, -14.034], [-0.271, 7.352, -13.072], [1.633, 4.089, -13.065], [-2.866, 6.556, -12.845], [-0.365, 2.236, -12.84], [-2.626, 9.144, -12.631], [1.67, 6.301, -11.758], [-3.08, 7.045, -10.538], [-0.054, 1.805, -10.539], [-0.003, 7.106, -10.34], [1.536, 4.442, -10.339], [-1.561, 9.758, -10.343], [-1.499, 4.465, -10.336], [-3.129, 8.851, -9.802], [-0.005, 8.881, -9.77], [3.072, 3.551, -9.771], [-1.533, 6.224, -9.756], [0.007, 3.556, -9.756], [1.554, 6.228, -9.708], [-3.098, 8.869, -7.91], [-0.002, 8.886, -7.879], [3.079, 3.55, -7.88], [-1.538, 6.224, -7.868], [0.006, 3.551, -7.868], [1.548, 6.224, -7.839], [-1.546, 7.999, -7.256], [1.539, 2.656, -7.257], [-0.007, 10.655, -7.244], [0.003, 5.332, -7.24], [-1.533, 2.662, -7.24], [-3.077, 5.336, -7.239], [-3.079, 5.333, -5.348], [-1.542, 7.997, -5.36], [-1.536, 2.661, -5.349], [-0.001, 5.329, -5.349], [-0.001, -0.0, -5.354], [1.539, 2.66, -5.36], [-0.003, 8.882, -4.718], [1.537, 0.888, -4.719], [1.539, 6.218, -4.718], [-1.539, 6.22, -4.719], [3.075, 3.55, -4.718], [0.002, 3.551, -4.719], [0.0, 8.882, -2.831], [1.538, 0.888, -2.831], [1.538, 6.217, -2.831], [-1.538, 6.217, -2.831], [3.077, 3.553, -2.831], [0.0, 3.553, -2.831], [-1.538, 9.77, -2.204], [0.0, 1.776, -2.204], [0.0, 7.105, -2.204], [-3.077, 7.105, -2.204], [1.538, 4.441, -2.204], [-1.538, 4.441, -2.204], [-1.538, 9.77, -0.317], [0.0, 1.776, -0.317], [0.0, 7.105, -0.317], [-3.077, 7.105, -0.317], [1.538, 4.441, -0.317], [-1.538, 4.441, -0.317], [-3.077, 5.329, 0.307], [-1.538, 7.993, 0.307], [-1.538, 2.664, 0.307], [0.0, 5.329, 0.307], [0.0, 0.0, 0.307], [1.538, 2.664, 0.307], [-3.077, 5.329, 2.2], [-1.538, 7.993, 2.2], [-1.538, 2.664, 2.2], [0.0, 5.329, 2.2], [0.0, 0.0, 2.2], [1.538, 2.664, 2.2], [-1.538, 9.77, 2.831], [0.0, 1.776, 2.831], [0.0, 7.105, 2.831], [-3.077, 7.105, 2.831], [1.538, 4.441, 2.831], [-1.538, 4.441, 2.831], [-1.54, 9.772, 4.721], [0.003, 1.772, 4.71], [-0.004, 7.097, 4.73], [-3.08, 7.106, 4.722], [1.543, 4.436, 4.721], [-1.549, 4.439, 4.718], [-0.007, 8.88, 5.345], [1.538, 0.889, 5.348], [1.537, 6.205, 5.364], [-1.55, 6.214, 5.357], [3.091, 3.555, 5.349], [-0.009, 3.548, 5.309], [-0.007, 3.547, 7.175], [-0.013, 8.877, 7.228], [1.539, 0.906, 7.244], [-1.562, 6.202, 7.255], [3.101, 3.558, 7.249], [1.534, 6.186, 7.27], [1.546, 2.702, 7.791], [-0.032, 5.295, 7.839], [1.501, 7.97, 7.86], [-1.555, 7.993, 7.864], [-4.59, 7.981, 7.886], [-1.511, 2.659, 7.898], [1.405, 3.027, 9.634], [-0.048, 4.985, 9.709], [1.274, 7.948, 9.717], [-1.568, 7.994, 9.747], [-4.428, 7.952, 9.79], [-1.229, 2.708, 9.823], [1.556, 1.285, 10.936], [-0.103, 6.796, 10.986], [3.142, 3.46, 11.002], [-1.786, 4.568, 11.075], [-2.856, 6.85, 11.156], [1.578, 5.186, 12.251], [-0.836, 9.196, 12.293], [0.829, 2.371, 13.105], [1.167, 7.725, 13.2], [-1.171, 6.292, 13.281], [-3.81, 7.49, 14.473], [-1.548, 3.549, 14.555], [-2.046, 5.893, 15.711], [0.291, 1.88, 15.619], [0.292, 7.214, 15.74], [2.597, 3.224, 15.764], [-2.202, 8.419, 16.913], [0.11, 4.482, 17.013], [0.113, 9.804, 16.988], [2.457, 5.759, 17.037], [-0.356, 1.516, 18.188], [-2.709, 5.475, 18.202], [-3.185, 7.881, 19.421], [-0.84, 3.895, 19.438], [-0.854, 9.246, 19.413], [1.52, 5.247, 19.593], [1.283, 2.402, 20.594], [-1.075, 6.489, 20.562], [3.624, 3.806, 20.721], [1.298, 7.827, 20.723]]}}, {"contact_face": "(10-10)", "contact_strains_percent": [0.9, -6.5], "area_angstrom2": 65.6, "formula": "C72In28Ni26Si81", "electron_barrier_eV": 1.39, "hole_barrier_eV": 1.52, "interface_energy_J_per_m2": 1.74, "rough_electron_barrier_at_the_opposite_face_eV": 0.98, "k_mesh": [6, 2, 1], "largest_force_eV_per_angstrom": 0.054, "relaxation_settled": true, "thickest_mixed_layer_angstrom": 0.8, "contact_atoms": 54, "contact_atoms_over_3.6_angstrom_from_the_semiconductors": 32, "structure_from_the_learned_potential": {"lattice_angstrom": [[4.615, 2.664, 0.0], [-6.153, 10.658, 0.0], [-2.721, 3.808, 38.584]], "species": ["In", "In", "In", "In", "In", "In", "Ni", "Ni", "Ni", "Si", "Ni", "Ni", "Ni", "Ni", "Si", "Si", "Si", "Si", "Si", "Si", "Si", "Si", "C", "C", "C", "C", "C", "C", "C", "C", "Si", "Si", "Si", "Si", "Si", "Si", "Si", "Si", "C", "C", "C", "C", "C", "C", "C", "C", "Si", "Si", "Si", "Si", "Si", "Si", "Si", "Si", "C", "C", "C", "C", "C", "C", "C", "C", "Si", "Si", "Si", "Si", "Si", "Si", "Si", "Si", "C", "C", "C", "C", "C", "C", "C", "C", "Si", "Si", "Si", "Si", "Si", "Si", "Si", "Si", "C", "C", "C", "C", "C", "C", "C", "C", "Si", "Si", "Si", "Si", "Si", "Si", "Si", "Si", "C", "C", "C", "C", "C", "C", "C", "C", "Si", "Si", "Si", "Si", "Si", "Si", "Si", "Si", "C", "C", "C", "C", "C", "C", "C", "C", "Si", "Si", "Si", "Si", "Si", "Si", "Si", "Si", "C", "C", "C", "C", "C", "C", "C", "C", "Si", "Si", "Si", "Si", "Si", "Si", "Si", "Si", "C", "C", "C", "C", "C", "C", "C", "C", "Si", "Si", "Si", "Si", "Si", "Si", "Si", "Si", "Ni", "Ni", "Ni", "Ni", "Ni", "Ni", "In", "In", "Ni", "In", "In", "In", "In", "In", "In", "In", "In", "Ni", "Ni", "Ni", "Ni", "Ni", "Ni", "In", "In", "In", "In", "In", "In", "In", "In", "In", "Ni", "Ni", "Ni", "Ni", "Ni", "Ni", "In", "In", "In"], "cartesian_positions_angstrom": [[-0.109, 10.863, -14.641], [-2.315, 4.758, -14.287], [-0.412, 1.253, -14.215], [-3.052, 11.935, -13.208], [-0.55, 7.94, -13.304], [1.19, 4.546, -13.214], [-3.151, 7.002, -12.837], [-0.957, 3.186, -12.466], [-5.018, 10.091, -12.804], [-3.044, 9.17, -12.47], [-1.142, 10.305, -12.409], [1.422, 6.809, -11.968], [-1.09, 5.741, -12.112], [3.205, 3.478, -11.853], [-3.116, 7.067, -10.522], [-1.483, 4.392, -10.379], [-4.671, 9.784, -10.479], [0.012, 1.832, -10.433], [3.08, 1.781, -10.348], [1.56, 4.448, -10.389], [-0.036, 7.109, -10.343], [-1.564, 9.765, -10.318], [1.53, 0.902, -9.81], [-1.565, 6.208, -9.79], [-1.552, 11.552, -9.739], [1.55, 6.215, -9.768], [0.05, 3.558, -9.728], [-3.125, 8.86, -9.794], [3.098, 3.577, -9.734], [-0.021, 8.876, -9.75], [-1.545, 6.216, -7.882], [1.539, 0.892, -7.889], [0.021, 3.555, -7.846], [1.541, 6.225, -7.864], [-3.098, 8.871, -7.889], [-1.541, 11.55, -7.851], [-0.004, 8.881, -7.863], [3.089, 3.56, -7.853], [0.002, 5.337, -7.256], [-3.085, 10.653, -7.265], [-6.145, 10.666, -7.248], [-1.532, 2.673, -7.251], [-1.55, 7.992, -7.265], [1.554, 2.663, -7.245], [1.538, 7.995, -7.252], [-0.008, 10.654, -7.244], [-4.616, 7.993, -5.348], [-3.079, 10.655, -5.358], [-3.076, 5.33, -5.351], [-1.542, 7.994, -5.357], [-1.535, 2.668, -5.348], [0.001, 5.334, -5.351], [0.005, 0.003, -5.348], [1.545, 2.663, -5.346], [-1.541, 11.546, -4.726], [1.541, 0.888, -4.721], [-0.002, 8.88, -4.725], [-3.078, 8.881, -4.724], [1.54, 6.218, -4.723], [-1.539, 6.218, -4.725], [3.08, 3.555, -4.722], [0.004, 3.555, -4.725], [-1.538, 11.546, -2.831], [1.538, 0.888, -2.831], [0.0, 8.882, -2.831], [-3.077, 8.882, -2.831], [1.538, 6.217, -2.831], [-1.538, 6.217, -2.831], [3.077, 3.553, -2.831], [0.0, 3.553, -2.831], [-3.077, 12.434, -2.204], [0.0, 1.776, -2.204], [-1.538, 9.77, -2.204], [-4.615, 9.77, -2.204], [0.0, 7.105, -2.204], [-3.077, 7.105, -2.204], [1.538, 4.441, -2.204], [-1.538, 4.441, -2.204], [-3.077, 12.434, -0.317], [0.0, 1.776, -0.317], [-1.538, 9.77, -0.317], [-4.615, 9.77, -0.317], [0.0, 7.105, -0.317], [-3.077, 7.105, -0.317], [1.538, 4.441, -0.317], [-1.538, 4.441, -0.317], [-4.615, 7.993, 0.307], [-3.077, 10.658, 0.307], [-3.077, 5.329, 0.307], [-1.538, 7.993, 0.307], [-1.538, 2.664, 0.307], [0.0, 5.329, 0.307], [0.0, 0.0, 0.307], [1.538, 2.664, 0.307], [-4.615, 7.993, 2.2], [-3.077, 10.658, 2.2], [-3.077, 5.329, 2.2], [-1.538, 7.993, 2.2], [-1.538, 2.664, 2.2], [0.0, 5.329, 2.2], [0.0, 0.0, 2.2], [1.538, 2.664, 2.2], [-3.077, 12.434, 2.831], [0.0, 1.776, 2.831], [-1.538, 9.77, 2.831], [-4.615, 9.77, 2.831], [0.0, 7.105, 2.831], [-3.077, 7.105, 2.831], [1.538, 4.441, 2.831], [-1.538, 4.441, 2.831], [-3.075, 12.432, 4.72], [-0.001, 1.773, 4.717], [-1.538, 9.766, 4.721], [-4.613, 9.767, 4.719], [-0.002, 7.103, 4.72], [-3.077, 7.104, 4.718], [1.538, 4.438, 4.718], [-1.539, 4.441, 4.717], [-1.535, 11.543, 5.349], [1.538, 0.886, 5.346], [0.003, 8.88, 5.348], [-3.077, 8.878, 5.353], [1.539, 6.216, 5.343], [-1.543, 6.215, 5.351], [3.077, 3.549, 5.35], [-0.002, 3.548, 5.342], [-0.009, 3.547, 7.226], [1.535, 6.215, 7.228], [0.007, 8.879, 7.236], [1.539, 0.886, 7.232], [-1.53, 11.541, 7.237], [3.076, 3.547, 7.238], [-1.546, 6.215, 7.241], [-3.075, 8.878, 7.244], [-0.002, 5.325, 7.835], [-3.072, 10.66, 7.856], [-1.525, 7.999, 7.857], [1.529, 2.664, 7.858], [3.067, 5.323, 7.864], [-6.147, 10.653, 7.869], [-4.614, 7.984, 7.885], [1.53, 7.981, 7.887], [-0.005, 5.328, 9.712], [-3.056, 10.665, 9.743], [-1.509, 8.007, 9.748], [1.521, 2.671, 9.749], [3.05, 5.32, 9.762], [-6.133, 10.647, 9.766], [-4.612, 7.98, 9.794], [1.522, 7.964, 9.802], [-1.535, 6.214, 10.312], [-3.061, 8.889, 10.339], [3.076, 3.534, 10.356], [-0.04, 3.561, 10.353], [1.559, 0.9, 10.371], [-1.53, 11.545, 10.418], [1.51, 6.171, 10.43], [0.017, 8.879, 10.497], [-1.742, 6.454, 12.147], [-2.927, 8.549, 12.165], [-4.218, 11.68, 12.22], [-0.175, 3.919, 12.203], [3.117, 3.365, 12.223], [-1.77, 11.619, 12.334], [1.34, 5.814, 12.366], [0.181, 8.95, 12.495], [-2.566, 4.958, 13.506], [-1.278, 2.531, 13.491], [0.295, 0.336, 13.524], [-4.548, 8.634, 13.63], [-1.734, 9.601, 13.679], [-0.305, 6.968, 13.733], [1.363, 2.802, 14.342], [-3.88, 10.616, 15.165], [1.587, 5.457, 15.127], [-2.547, 7.521, 15.145], [-0.844, 4.597, 15.291], [-0.942, 10.94, 16.046], [3.609, 4.035, 16.077], [0.902, 7.632, 16.15], [0.787, 4.841, 17.618], [-1.408, 8.43, 17.75], [-3.361, 12.046, 17.593], [-1.637, 3.533, 17.613], [-3.706, 7.103, 17.657], [-5.642, 10.582, 17.619], [0.644, 7.218, 18.842], [-1.334, 10.794, 18.776], [2.773, 3.67, 18.827], [-1.674, 5.816, 18.916], [-3.72, 9.474, 19.022], [0.398, 2.303, 18.928], [0.348, 9.398, 20.23], [-1.734, 12.891, 20.219], [2.355, 5.847, 20.203], [-0.309, 6.659, 21.403], [-2.297, 10.185, 21.487], [1.77, 3.142, 21.414], [-2.653, 5.295, 21.671], [-4.644, 8.852, 21.664], [-0.534, 1.79, 21.491], [-0.313, 8.987, 22.812], [-2.324, 12.462, 22.79], [1.631, 5.535, 22.8], [-2.611, 7.622, 22.82], [-4.717, 11.236, 22.785], [-0.628, 4.103, 22.84]]}, "structure_relaxed_in_r2scan": {"lattice_angstrom": [[4.615, 2.664, 0.0], [-6.153, 10.658, 0.0], [-2.748, 3.868, 38.554]], "species": ["In", "In", "In", "In", "In", "In", "Ni", "Ni", "Ni", "Si", "Ni", "Ni", "Ni", "Ni", "Si", "Si", "Si", "Si", "Si", "Si", "Si", "Si", "C", "C", "C", "C", "C", "C", "C", "C", "Si", "Si", "Si", "Si", "Si", "Si", "Si", "Si", "C", "C", "C", "C", "C", "C", "C", "C", "Si", "Si", "Si", "Si", "Si", "Si", "Si", "Si", "C", "C", "C", "C", "C", "C", "C", "C", "Si", "Si", "Si", "Si", "Si", "Si", "Si", "Si", "C", "C", "C", "C", "C", "C", "C", "C", "Si", "Si", "Si", "Si", "Si", "Si", "Si", "Si", "C", "C", "C", "C", "C", "C", "C", "C", "Si", "Si", "Si", "Si", "Si", "Si", "Si", "Si", "C", "C", "C", "C", "C", "C", "C", "C", "Si", "Si", "Si", "Si", "Si", "Si", "Si", "Si", "C", "C", "C", "C", "C", "C", "C", "C", "Si", "Si", "Si", "Si", "Si", "Si", "Si", "Si", "C", "C", "C", "C", "C", "C", "C", "C", "Si", "Si", "Si", "Si", "Si", "Si", "Si", "Si", "C", "C", "C", "C", "C", "C", "C", "C", "Si", "Si", "Si", "Si", "Si", "Si", "Si", "Si", "Ni", "Ni", "Ni", "Ni", "Ni", "Ni", "In", "In", "Ni", "In", "In", "In", "In", "In", "In", "In", "In", "Ni", "Ni", "Ni", "Ni", "Ni", "Ni", "In", "In", "In", "In", "In", "In", "In", "In", "In", "Ni", "Ni", "Ni", "Ni", "Ni", "Ni", "In", "In", "In"], "cartesian_positions_angstrom": [[-0.097, 10.827, -14.67], [-2.34, 4.674, -14.233], [-0.395, 1.229, -14.214], [-3.006, 11.938, -13.186], [-0.476, 7.918, -13.23], [1.164, 4.402, -13.231], [-3.122, 7.049, -12.86], [-0.958, 3.09, -12.481], [-4.967, 10.051, -12.82], [-2.942, 9.229, -12.646], [-1.043, 10.319, -12.415], [1.422, 6.542, -11.87], [-1.117, 5.694, -12.144], [3.181, 3.447, -11.826], [-3.128, 7.08, -10.542], [-1.478, 4.407, -10.376], [-4.68, 9.781, -10.515], [0.007, 1.853, -10.442], [3.068, 1.779, -10.327], [1.553, 4.472, -10.378], [-0.042, 7.107, -10.317], [-1.569, 9.771, -10.346], [1.516, 0.905, -9.812], [-1.578, 6.215, -9.778], [-1.561, 11.556, -9.734], [1.555, 6.231, -9.733], [0.048, 3.575, -9.718], [-3.131, 8.867, -9.8], [3.096, 3.587, -9.74], [-0.026, 8.875, -9.752], [-1.552, 6.221, -7.877], [1.532, 0.894, -7.896], [0.02, 3.561, -7.844], [1.542, 6.232, -7.851], [-3.101, 8.876, -7.905], [-1.545, 11.551, -7.859], [-0.009, 8.884, -7.868], [3.089, 3.563, -7.86], [-0.002, 5.342, -7.245], [-3.09, 10.656, -7.262], [-6.15, 10.667, -7.244], [-1.532, 2.675, -7.243], [-1.554, 7.997, -7.258], [1.552, 2.666, -7.243], [1.534, 8.001, -7.239], [-0.01, 10.658, -7.244], [-4.618, 7.995, -5.353], [-3.083, 10.657, -5.361], [-3.079, 5.334, -5.347], [-1.546, 7.996, -5.358], [-1.537, 2.668, -5.346], [-0.002, 5.336, -5.348], [0.002, 0.004, -5.35], [1.544, 2.664, -5.349], [-1.543, 11.547, -4.724], [1.539, 0.89, -4.719], [-0.005, 8.882, -4.722], [-3.08, 8.884, -4.722], [1.538, 6.22, -4.719], [-1.54, 6.221, -4.719], [3.078, 3.556, -4.719], [0.003, 3.556, -4.722], [-1.538, 11.546, -2.831], [1.538, 0.888, -2.831], [0.0, 8.882, -2.831], [-3.077, 8.882, -2.831], [1.538, 6.217, -2.831], [-1.538, 6.217, -2.831], [3.077, 3.553, -2.831], [0.0, 3.553, -2.831], [-3.077, 12.434, -2.204], [0.0, 1.776, -2.204], [-1.538, 9.77, -2.204], [-4.615, 9.77, -2.204], [0.0, 7.105, -2.204], [-3.077, 7.105, -2.204], [1.538, 4.441, -2.204], [-1.538, 4.441, -2.204], [-3.077, 12.434, -0.317], [0.0, 1.776, -0.317], [-1.538, 9.77, -0.317], [-4.615, 9.77, -0.317], [0.0, 7.105, -0.317], [-3.077, 7.105, -0.317], [1.538, 4.441, -0.317], [-1.538, 4.441, -0.317], [-4.615, 7.993, 0.307], [-3.077, 10.658, 0.307], [-3.077, 5.329, 0.307], [-1.538, 7.993, 0.307], [-1.538, 2.664, 0.307], [0.0, 5.329, 0.307], [0.0, 0.0, 0.307], [1.538, 2.664, 0.307], [-4.615, 7.993, 2.2], [-3.077, 10.658, 2.2], [-3.077, 5.329, 2.2], [-1.538, 7.993, 2.2], [-1.538, 2.664, 2.2], [0.0, 5.329, 2.2], [0.0, 0.0, 2.2], [1.538, 2.664, 2.2], [-3.077, 12.434, 2.831], [0.0, 1.776, 2.831], [-1.538, 9.77, 2.831], [-4.615, 9.77, 2.831], [0.0, 7.105, 2.831], [-3.077, 7.105, 2.831], [1.538, 4.441, 2.831], [-1.538, 4.441, 2.831], [-3.072, 12.431, 4.719], [0.004, 1.774, 4.716], [-1.535, 9.765, 4.724], [-4.61, 9.764, 4.719], [-0.0, 7.102, 4.725], [-3.075, 7.102, 4.723], [1.541, 4.44, 4.721], [-1.538, 4.44, 4.721], [-1.532, 11.542, 5.346], [1.542, 0.883, 5.337], [0.005, 8.878, 5.35], [-3.074, 8.876, 5.352], [1.54, 6.217, 5.347], [-1.541, 6.213, 5.355], [3.083, 3.551, 5.342], [0.001, 3.55, 5.34], [-0.001, 3.55, 7.228], [1.539, 6.216, 7.239], [0.008, 8.876, 7.243], [1.545, 0.879, 7.221], [-1.527, 11.539, 7.236], [3.087, 3.552, 7.23], [-1.54, 6.21, 7.252], [-3.072, 8.873, 7.248], [0.005, 5.324, 7.852], [-3.069, 10.656, 7.847], [-1.521, 7.992, 7.862], [1.544, 2.657, 7.826], [3.076, 5.327, 7.861], [-6.141, 10.652, 7.858], [-4.614, 7.981, 7.883], [1.532, 7.983, 7.894], [0.013, 5.324, 9.742], [-3.057, 10.66, 9.735], [-1.513, 7.994, 9.757], [1.552, 2.657, 9.702], [3.072, 5.323, 9.765], [-6.134, 10.651, 9.76], [-4.62, 7.98, 9.798], [1.524, 7.967, 9.818], [-1.528, 6.198, 10.344], [-3.066, 8.888, 10.329], [3.082, 3.536, 10.333], [0.015, 3.537, 10.33], [1.56, 0.894, 10.357], [-1.541, 11.554, 10.407], [1.539, 6.18, 10.441], [0.003, 8.881, 10.508], [-1.79, 6.475, 12.17], [-2.932, 8.538, 12.152], [-4.249, 11.694, 12.212], [0.195, 3.749, 12.175], [2.984, 3.462, 12.209], [-1.808, 11.663, 12.31], [1.432, 5.84, 12.382], [0.1, 8.984, 12.521], [-2.748, 5.079, 13.592], [-1.176, 2.599, 13.481], [0.228, 0.363, 13.469], [-4.598, 8.601, 13.588], [-1.856, 9.707, 13.675], [-0.316, 6.844, 13.748], [1.376, 2.741, 14.521], [-3.975, 10.583, 15.184], [1.611, 5.466, 15.1], [-2.58, 7.546, 15.097], [-0.845, 4.615, 15.203], [-0.996, 10.925, 16.021], [3.587, 4.067, 16.083], [0.898, 7.639, 16.152], [0.762, 4.863, 17.589], [-1.419, 8.441, 17.711], [-3.367, 12.062, 17.595], [-1.643, 3.561, 17.581], [-3.721, 7.124, 17.64], [-5.652, 10.599, 17.558], [0.636, 7.231, 18.806], [-1.368, 10.804, 18.762], [2.77, 3.705, 18.826], [-1.687, 5.844, 18.902], [-3.741, 9.475, 18.976], [0.396, 2.332, 18.901], [0.314, 9.416, 20.21], [-1.717, 12.915, 20.204], [2.338, 5.872, 20.188], [-0.323, 6.687, 21.392], [-2.34, 10.218, 21.445], [1.768, 3.132, 21.397], [-2.671, 5.33, 21.643], [-4.67, 8.863, 21.68], [-0.543, 1.809, 21.45], [-0.339, 9.014, 22.794], [-2.325, 12.469, 22.781], [1.627, 5.575, 22.79], [-2.64, 7.662, 22.77], [-4.724, 11.25, 22.851], [-0.626, 4.134, 22.825]]}}, {"contact_face": "(0001)", "contact_strains_percent": [5.2, 5.2], "area_angstrom2": 73.8, "formula": "C72In36Ni28Si81", "electron_barrier_eV": 1.03, "hole_barrier_eV": 1.88, "interface_energy_J_per_m2": 1.53, "rough_electron_barrier_at_the_opposite_face_eV": 1.17, "k_mesh": [4, 4, 1], "largest_force_eV_per_angstrom": 0.091, "relaxation_settled": true, "thickest_mixed_layer_angstrom": 0.0, "contact_atoms": 64, "contact_atoms_over_3.6_angstrom_from_the_semiconductors": 44, "structure_from_the_learned_potential": {"lattice_angstrom": [[9.23, 0.0, 0.0], [4.615, 7.993, 0.0], [-0.757, 1.2, 38.378]], "species": ["In", "In", "In", "In", "In", "In", "In", "In", "Ni", "Ni", "Ni", "Ni", "Si", "Si", "Si", "Si", "Si", "Si", "Si", "Si", "Si", "C", "C", "C", "C", "C", "C", "C", "C", "C", "Si", "Si", "Si", "Si", "Si", "Si", "Si", "Si", "Si", "C", "C", "C", "C", "C", "C", "C", "C", "C", "Si", "Si", "Si", "Si", "Si", "Si", "Si", "Si", "Si", "C", "C", "C", "C", "C", "C", "C", "C", "C", "Si", "Si", "Si", "Si", "Si", "Si", "Si", "Si", "Si", "C", "C", "C", "C", "C", "C", "C", "C", "C", "Si", "Si", "Si", "Si", "Si", "Si", "Si", "Si", "Si", "C", "C", "C", "C", "C", "C", "C", "C", "C", "Si", "Si", "Si", "Si", "Si", "Si", "Si", "Si", "Si", "C", "C", "C", "C", "C", "C", "C", "C", "C", "Si", "Si", "Si", "Si", "Si", "Si", "Si", "Si", "Si", "C", "C", "C", "C", "C", "C", "C", "C", "C", "Si", "Si", "Si", "Si", "Si", "Si", "Si", "Si", "Si", "C", "C", "C", "C", "C", "C", "C", "C", "C", "Si", "Si", "Si", "Si", "Si", "Si", "Si", "Si", "Si", "Ni", "Ni", "Ni", "Ni", "Ni", "Ni", "Ni", "In", "In", "In", "In", "Ni", "In", "In", "In", "In", "In", "In", "In", "In", "Ni", "Ni", "Ni", "Ni", "In", "In", "In", "In", "Ni", "Ni", "Ni", "Ni", "In", "In", "In", "In", "In", "In", "In", "In", "Ni", "Ni", "Ni", "Ni", "In", "In", "In", "In", "Ni", "Ni", "Ni", "Ni"], "cartesian_positions_angstrom": [[7.686, 2.666, -14.668], [10.107, 6.606, -14.379], [3.082, 2.796, -14.383], [5.274, 6.603, -14.393], [7.689, 8.004, -12.906], [7.693, 0.184, -12.971], [5.544, 3.915, -12.969], [9.847, 3.91, -12.976], [7.695, 2.668, -12.168], [4.561, 6.189, -11.866], [3.08, 3.623, -11.863], [10.831, 6.185, -11.864], [3.076, 1.77, -10.472], [6.159, 7.111, -10.473], [9.223, 7.11, -10.473], [9.13, 1.836, -10.427], [6.254, 1.838, -10.427], [7.691, 4.326, -10.428], [12.306, 7.135, -10.309], [10.744, 4.428, -10.309], [4.637, 4.429, -10.307], [1.504, 0.91, -9.869], [4.649, 0.91, -9.87], [7.691, 6.182, -9.868], [4.622, 6.225, -9.746], [3.075, 3.544, -9.745], [10.758, 6.224, -9.746], [7.691, 0.882, -9.671], [6.144, 3.56, -9.67], [9.236, 3.56, -9.672], [1.527, 0.897, -7.93], [4.627, 0.896, -7.93], [7.691, 6.206, -7.93], [4.623, 6.224, -7.857], [10.761, 6.223, -7.857], [3.077, 3.544, -7.856], [7.692, 0.892, -7.821], [6.156, 3.553, -7.82], [9.228, 3.553, -7.821], [7.692, 7.995, -7.323], [12.307, 5.33, -7.256], [4.611, 2.655, -7.248], [6.16, 5.34, -7.249], [6.142, 0.002, -7.25], [9.223, 5.34, -7.25], [1.543, 2.655, -7.248], [0.012, 0.003, -7.249], [7.692, 2.666, -7.21], [0.008, 0.002, -5.349], [1.542, 2.659, -5.349], [3.078, 5.33, -5.349], [3.078, 0.001, -5.386], [4.613, 2.659, -5.349], [6.159, 5.336, -5.349], [6.147, 0.001, -5.35], [7.693, 2.666, -5.33], [9.227, 5.336, -5.35], [7.692, 0.884, -4.72], [9.235, 3.556, -4.72], [10.768, 6.218, -4.723], [1.546, 0.884, -4.727], [3.078, 3.553, -4.723], [4.616, 6.218, -4.723], [4.609, 0.885, -4.726], [6.15, 3.556, -4.72], [7.692, 6.226, -4.726], [7.692, 0.888, -2.831], [9.23, 3.553, -2.831], [10.768, 6.217, -2.831], [1.538, 0.888, -2.831], [3.077, 3.553, -2.831], [4.615, 6.217, -2.831], [4.615, 0.888, -2.831], [6.153, 3.553, -2.831], [7.692, 6.217, -2.831], [6.153, 1.776, -2.204], [7.692, 4.441, -2.204], [9.23, 7.105, -2.204], [9.23, 1.776, -2.204], [10.768, 4.441, -2.204], [12.307, 7.105, -2.204], [3.077, 1.776, -2.204], [4.615, 4.441, -2.204], [6.153, 7.105, -2.204], [6.153, 1.776, -0.317], [7.692, 4.441, -0.317], [9.23, 7.105, -0.317], [9.23, 1.776, -0.317], [10.768, 4.441, -0.317], [12.307, 7.105, -0.317], [3.077, 1.776, -0.317], [4.615, 4.441, -0.317], [6.153, 7.105, -0.317], [0.0, 0.0, 0.307], [1.538, 2.664, 0.307], [3.077, 5.329, 0.307], [3.077, 0.0, 0.307], [4.615, 2.664, 0.307], [6.153, 5.329, 0.307], [6.153, 0.0, 0.307], [7.692, 2.664, 0.307], [9.23, 5.329, 0.307], [0.0, 0.0, 2.2], [1.538, 2.664, 2.2], [3.077, 5.329, 2.2], [3.077, 0.0, 2.2], [4.615, 2.664, 2.2], [6.153, 5.329, 2.2], [6.153, 0.0, 2.2], [7.692, 2.664, 2.2], [9.23, 5.329, 2.2], [6.153, 1.776, 2.831], [7.692, 4.441, 2.831], [9.23, 7.105, 2.831], [9.23, 1.776, 2.831], [10.768, 4.441, 2.831], [12.307, 7.105, 2.831], [3.077, 1.776, 2.831], [4.615, 4.441, 2.831], [6.153, 7.105, 2.831], [6.148, 1.778, 4.698], [7.7, 4.441, 4.726], [9.231, 7.091, 4.725], [9.231, 1.784, 4.714], [10.762, 4.443, 4.724], [12.301, 7.096, 4.717], [3.075, 1.776, 4.706], [4.615, 4.441, 4.71], [6.161, 7.098, 4.724], [7.685, 0.888, 5.303], [9.233, 3.558, 5.389], [10.765, 6.208, 5.394], [1.539, 0.887, 5.332], [3.072, 3.556, 5.332], [4.616, 6.213, 5.351], [4.614, 0.88, 5.318], [6.157, 3.556, 5.332], [7.7, 6.207, 5.395], [7.679, 0.891, 7.159], [4.609, 0.878, 7.185], [1.531, 0.883, 7.206], [6.159, 3.551, 7.207], [3.072, 3.551, 7.205], [4.617, 6.226, 7.235], [9.233, 3.557, 7.305], [7.71, 6.203, 7.312], [10.763, 6.205, 7.31], [4.625, 2.662, 7.764], [9.208, 0.018, 7.799], [7.675, 2.647, 7.829], [6.151, 0.015, 7.835], [3.068, 0.004, 7.85], [1.549, 2.642, 7.866], [6.142, 5.32, 7.884], [3.101, 5.321, 7.895], [9.24, 5.323, 8.028], [4.39, 2.49, 9.592], [8.941, 0.257, 9.642], [7.664, 2.366, 9.698], [3.163, 0.326, 9.705], [6.295, 0.202, 9.707], [1.863, 2.49, 9.729], [6.043, 5.205, 9.759], [3.275, 5.243, 9.774], [9.25, 5.315, 10.032], [4.707, 6.551, 10.993], [7.491, 4.135, 11.03], [1.403, 0.71, 11.061], [9.311, 7.478, 11.079], [11.062, 4.238, 11.092], [5.922, 1.937, 11.084], [4.651, 4.062, 11.119], [11.621, 6.752, 12.084], [7.058, 6.492, 12.15], [9.202, 2.616, 12.244], [3.492, 1.93, 12.355], [9.333, 5.308, 12.534], [6.347, 3.554, 13.373], [4.761, 7.903, 13.47], [11.51, 4.218, 13.754], [9.427, 7.71, 13.794], [2.386, 1.276, 15.159], [4.669, 5.274, 15.149], [7.055, 1.198, 15.11], [8.929, 5.029, 15.091], [4.685, 7.88, 16.125], [2.329, 3.883, 16.291], [9.25, 7.878, 16.317], [6.797, 3.784, 16.058], [9.263, 2.53, 16.984], [11.519, 6.522, 16.938], [4.617, 2.53, 16.987], [6.938, 6.561, 16.987], [2.336, 1.217, 17.717], [4.62, 5.227, 17.686], [6.956, 1.189, 17.656], [9.235, 5.201, 17.628], [4.62, 7.859, 18.745], [2.328, 3.872, 18.826], [9.245, 7.874, 18.841], [6.924, 3.866, 18.651], [2.293, 1.194, 20.321], [4.672, 5.201, 20.249], [6.964, 1.245, 20.236], [9.192, 5.168, 20.228], [4.632, 7.868, 21.41], [2.314, 3.859, 21.435], [9.23, 7.864, 21.441], [6.937, 3.863, 21.234], [9.274, 2.519, 22.122], [11.543, 6.532, 22.012], [4.594, 2.517, 22.098], [6.934, 6.57, 22.122], [2.323, 1.206, 22.92], [4.63, 5.202, 22.764], [6.935, 1.211, 22.757], [9.235, 5.199, 22.754]]}, "structure_relaxed_in_r2scan": {"lattice_angstrom": [[9.23, 0.0, 0.0], [4.615, 7.993, 0.0], [-0.754, 1.202, 38.366]], "species": ["In", "In", "In", "In", "In", "In", "In", "In", "Ni", "Ni", "Ni", "Ni", "Si", "Si", "Si", "Si", "Si", "Si", "Si", "Si", "Si", "C", "C", "C", "C", "C", "C", "C", "C", "C", "Si", "Si", "Si", "Si", "Si", "Si", "Si", "Si", "Si", "C", "C", "C", "C", "C", "C", "C", "C", "C", "Si", "Si", "Si", "Si", "Si", "Si", "Si", "Si", "Si", "C", "C", "C", "C", "C", "C", "C", "C", "C", "Si", "Si", "Si", "Si", "Si", "Si", "Si", "Si", "Si", "C", "C", "C", "C", "C", "C", "C", "C", "C", "Si", "Si", "Si", "Si", "Si", "Si", "Si", "Si", "Si", "C", "C", "C", "C", "C", "C", "C", "C", "C", "Si", "Si", "Si", "Si", "Si", "Si", "Si", "Si", "Si", "C", "C", "C", "C", "C", "C", "C", "C", "C", "Si", "Si", "Si", "Si", "Si", "Si", "Si", "Si", "Si", "C", "C", "C", "C", "C", "C", "C", "C", "C", "Si", "Si", "Si", "Si", "Si", "Si", "Si", "Si", "Si", "C", "C", "C", "C", "C", "C", "C", "C", "C", "Si", "Si", "Si", "Si", "Si", "Si", "Si", "Si", "Si", "Ni", "Ni", "Ni", "Ni", "Ni", "Ni", "Ni", "In", "In", "In", "In", "Ni", "In", "In", "In", "In", "In", "In", "In", "In", "Ni", "Ni", "Ni", "Ni", "In", "In", "In", "In", "Ni", "Ni", "Ni", "Ni", "In", "In", "In", "In", "In", "In", "In", "In", "Ni", "Ni", "Ni", "Ni", "In", "In", "In", "In", "Ni", "Ni", "Ni", "Ni"], "cartesian_positions_angstrom": [[7.689, 2.667, -14.671], [10.1, 6.607, -14.375], [3.08, 2.789, -14.379], [5.286, 6.604, -14.392], [7.663, 7.986, -12.88], [7.687, 0.171, -12.951], [5.53, 3.911, -12.946], [9.845, 3.908, -12.95], [7.69, 2.663, -12.125], [4.574, 6.195, -11.846], [3.071, 3.605, -11.843], [10.811, 6.186, -11.843], [3.077, 1.758, -10.471], [6.176, 7.12, -10.477], [9.214, 7.115, -10.472], [9.136, 1.833, -10.446], [6.251, 1.834, -10.448], [7.692, 4.332, -10.446], [12.308, 7.145, -10.304], [10.734, 4.421, -10.301], [4.649, 4.422, -10.304], [1.505, 0.911, -9.856], [4.652, 0.91, -9.861], [7.694, 6.177, -9.857], [4.631, 6.227, -9.752], [3.077, 3.538, -9.748], [10.756, 6.225, -9.748], [7.693, 0.882, -9.669], [6.148, 3.558, -9.668], [9.235, 3.556, -9.666], [1.527, 0.898, -7.93], [4.629, 0.896, -7.931], [7.694, 6.202, -7.931], [4.627, 6.224, -7.866], [10.759, 6.224, -7.864], [3.078, 3.541, -7.864], [7.692, 0.889, -7.826], [6.155, 3.554, -7.826], [9.229, 3.553, -7.825], [7.692, 7.993, -7.313], [12.308, 5.33, -7.26], [4.61, 2.655, -7.24], [6.16, 5.339, -7.24], [6.143, 0.0, -7.24], [9.226, 5.339, -7.238], [1.544, 2.657, -7.239], [0.012, 0.001, -7.241], [7.691, 2.664, -7.203], [0.008, 0.0, -5.352], [1.542, 2.658, -5.351], [3.077, 5.329, -5.356], [3.076, 0.0, -5.386], [4.612, 2.658, -5.351], [6.158, 5.336, -5.351], [6.146, 0.001, -5.351], [7.692, 2.664, -5.332], [9.226, 5.335, -5.35], [7.692, 0.884, -4.715], [9.234, 3.555, -4.714], [10.77, 6.217, -4.718], [1.544, 0.885, -4.72], [3.077, 3.554, -4.718], [4.614, 6.217, -4.718], [4.609, 0.885, -4.72], [6.15, 3.555, -4.715], [7.692, 6.224, -4.72], [7.692, 0.888, -2.831], [9.23, 3.553, -2.831], [10.768, 6.217, -2.831], [1.538, 0.888, -2.831], [3.077, 3.553, -2.831], [4.615, 6.217, -2.831], [4.615, 0.888, -2.831], [6.153, 3.553, -2.831], [7.692, 6.217, -2.831], [6.153, 1.776, -2.204], [7.692, 4.441, -2.204], [9.23, 7.105, -2.204], [9.23, 1.776, -2.204], [10.768, 4.441, -2.204], [12.307, 7.105, -2.204], [3.077, 1.776, -2.204], [4.615, 4.441, -2.204], [6.153, 7.105, -2.204], [6.153, 1.776, -0.317], [7.692, 4.441, -0.317], [9.23, 7.105, -0.317], [9.23, 1.776, -0.317], [10.768, 4.441, -0.317], [12.307, 7.105, -0.317], [3.077, 1.776, -0.317], [4.615, 4.441, -0.317], [6.153, 7.105, -0.317], [0.0, 0.0, 0.307], [1.538, 2.664, 0.307], [3.077, 5.329, 0.307], [3.077, 0.0, 0.307], [4.615, 2.664, 0.307], [6.153, 5.329, 0.307], [6.153, 0.0, 0.307], [7.692, 2.664, 0.307], [9.23, 5.329, 0.307], [0.0, 0.0, 2.2], [1.538, 2.664, 2.2], [3.077, 5.329, 2.2], [3.077, 0.0, 2.2], [4.615, 2.664, 2.2], [6.153, 5.329, 2.2], [6.153, 0.0, 2.2], [7.692, 2.664, 2.2], [9.23, 5.329, 2.2], [6.153, 1.776, 2.831], [7.692, 4.441, 2.831], [9.23, 7.105, 2.831], [9.23, 1.776, 2.831], [10.768, 4.441, 2.831], [12.307, 7.105, 2.831], [3.077, 1.776, 2.831], [4.615, 4.441, 2.831], [6.153, 7.105, 2.831], [6.148, 1.781, 4.702], [7.698, 4.443, 4.732], [9.23, 7.092, 4.73], [9.231, 1.785, 4.718], [10.761, 4.445, 4.729], [12.301, 7.098, 4.722], [3.075, 1.776, 4.707], [4.616, 4.445, 4.715], [6.159, 7.099, 4.729], [7.683, 0.891, 5.297], [9.233, 3.559, 5.386], [10.765, 6.211, 5.391], [1.541, 0.89, 5.324], [3.072, 3.557, 5.328], [4.614, 6.215, 5.35], [4.613, 0.881, 5.315], [6.155, 3.558, 5.333], [7.697, 6.209, 5.393], [7.683, 0.896, 7.154], [4.611, 0.877, 7.184], [1.531, 0.885, 7.2], [6.157, 3.553, 7.216], [3.075, 3.552, 7.204], [4.616, 6.229, 7.243], [9.231, 3.558, 7.312], [7.703, 6.204, 7.322], [10.76, 6.209, 7.318], [4.62, 2.656, 7.762], [9.212, 0.028, 7.786], [7.672, 2.646, 7.824], [6.157, 0.022, 7.839], [3.064, 0.009, 7.847], [1.555, 2.641, 7.861], [6.133, 5.32, 7.895], [3.1, 5.319, 7.892], [9.236, 5.326, 8.021], [4.436, 2.502, 9.601], [8.984, 0.301, 9.631], [7.671, 2.356, 9.694], [3.163, 0.337, 9.704], [6.267, 0.265, 9.716], [1.842, 2.477, 9.729], [6.022, 5.192, 9.773], [3.27, 5.219, 9.769], [9.234, 5.326, 10.026], [4.671, 6.567, 10.969], [7.521, 4.144, 11.015], [1.414, 0.709, 11.077], [9.291, 7.456, 11.06], [11.014, 4.238, 11.059], [5.93, 1.97, 11.127], [4.614, 4.077, 11.14], [11.597, 6.785, 12.053], [7.033, 6.463, 12.157], [9.155, 2.603, 12.25], [3.5, 1.916, 12.379], [9.336, 5.312, 12.533], [6.348, 3.557, 13.361], [4.748, 7.897, 13.452], [11.516, 4.224, 13.725], [9.41, 7.682, 13.8], [2.406, 1.27, 15.175], [4.665, 5.27, 15.152], [7.044, 1.172, 15.102], [8.956, 4.991, 15.09], [4.741, 7.891, 16.118], [2.339, 3.883, 16.272], [9.279, 7.9, 16.322], [6.796, 3.762, 16.038], [9.264, 2.525, 16.98], [11.531, 6.518, 16.948], [4.62, 2.534, 16.987], [6.963, 6.549, 16.966], [2.319, 1.196, 17.73], [4.619, 5.219, 17.695], [6.951, 1.175, 17.66], [9.252, 5.195, 17.628], [4.629, 7.853, 18.735], [2.339, 3.874, 18.813], [9.261, 7.873, 18.837], [6.937, 3.874, 18.634], [2.295, 1.194, 20.341], [4.665, 5.194, 20.266], [6.964, 1.241, 20.248], [9.196, 5.162, 20.238], [4.636, 7.87, 21.4], [2.331, 3.87, 21.426], [9.249, 7.873, 21.433], [6.945, 3.864, 21.207], [9.281, 2.517, 22.133], [11.548, 6.534, 22.033], [4.595, 2.515, 22.107], [6.941, 6.573, 22.127], [2.309, 1.196, 22.935], [4.624, 5.188, 22.793], [6.92, 1.208, 22.782], [9.224, 5.188, 22.779]]}}], "notes_on_the_results": {"notes": ["the chemical potentials given are in the middle of the range that the two crystals allow; the search could add or remove atoms at those, as if from a reservoir, and the interface energy includes what that gained; had the two crystals been their only source, with pure elements left over, the same cells would give about 2.2 J/m², or less if those elements reacted in turn"]}, "run_times": ["structure search with the learned potential PET-MAD, 3 runs (140 to 217 atoms): 719 to 778 s each on 16 vCPUs (AMD EPYC).", "r²SCAN relaxation in our DFT code, 3 runs (140 to 217 atoms): 111 to 374 s each on 16 vCPUs (AMD EPYC, Intel Xeon).", "r²SCAN single point in our DFT code (140 atoms): 673 s on 16 vCPUs (AMD EPYC).", "r²SCAN single point in our DFT code, 2 runs (207 to 217 atoms): 201 to 229 s each on 16 vCPUs (AMD EPYC)."]}